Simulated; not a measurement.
{"formula": "HfSn2F8", "space_group": "C2/m", "property": "one free layer's structure and bands, and the energy to peel it off the crystal", "method": {"name": "r²SCAN+rVV10, with HSE06 for the gap that is marked so", "program": "dft", "known_error": "In our tests its exfoliation energies lay within the wide scatter of measurements for three crystals and 35% under the one measurement for a fourth, the gaps of 11 monolayers were on average a fifth narrower than tunnelling spectra give on a substrate (which itself narrows them), and the ionisation energies of three dichalcogenides were within 0.15 eV of the usual values on a substrate, so that with the narrow gaps their affinities came out 0.4 to 0.6 eV too large, while wide-gap BN's ionisation energy was 1.5 eV too small. Those tests were all without HSE06."}, "notes": ["Energies are for each Å² that the layer has in the crystal.", "Here k is in the reciprocal vectors of the layer's cell.", "The layer's other figures leave out spin–orbit coupling.", "The shortest contact between the crystal's layers is F–F.", "The layer was relaxed with about 14 Å of vacuum between its images, keeping its symmetry, and wasn't tested for distortions or unstable vibrations. Its cell is converged to about 0.3% by its stress, with any steps made between relaxations in fixed cells.", "The space group and the ground state are the bulk crystal's, as are the sizes of the errors in the later notes, though their warnings about the method hold for the layer too.", "The remaining notes are on the crystal's structure and ground state.", "The gap of a halide in r²SCAN+rVV10 is typically 25 to 35% too narrow, by our tests."], "caution": "Some of these results are doubtful; see the notes after them.", "values": {"exfoliation_energy_meV_per_Å2": 12.5, "exfoliation_energy_meV_per_atom": 40, "layer_band_gap_eV": 5.26, "layer_gap_is_direct": false, "layer_least_direct_gap_eV": 5.52, "layer_valence_top_at": "k = (0.5, −0.5)", "layer_conduction_bottom_at": "k = (0.5, 0)", "layer_band_gap_hse06_eV": 5.88, "layer_band_gap_with_spin_orbit_eV": 5.2, "layer_ionisation_energy_eV": 6.71, "layer_electron_affinity_eV": 1.45, "layer_magnetic_order": "none", "layer_thickness_between_outermost_nuclei_Å": 3.18, "layer_strain_when_freed_percent": {"least": -2.2, "greatest": -0.8}, "layer_spacing_in_the_crystal_Å": 5.24, "shortest_contact_between_layers_Å": 3.11}, "structure": {"free_layer": {"layer_group_in_its_standard_setting": "c2/m11", "cell": {"a": 5.89, "b": 5.89, "gamma": 102.43}, "columns": ["element", "x", "y", "height_Å"], "atoms": [["Hf", 0.0, 0.0, 0.0], ["Sn", 0.5853, 0.4147, -1.591], ["Sn", 0.4147, 0.5853, 1.591], ["F", 0.8361, 0.1639, -1.325], ["F", 0.2911, 0.0997, -1.078], ["F", 0.9003, 0.7089, -1.078], ["F", 0.376, 0.624, -0.471], ["F", 0.624, 0.376, 0.471], ["F", 0.0997, 0.2911, 1.078], ["F", 0.7089, 0.9003, 1.078], ["F", 0.1639, 0.8361, 1.325]], "relaxed_in": "r²SCAN+rVV10"}, "bulk_crystal": {"cell": {"a": 9.391, "b": 7.44, "c": 5.437, "beta": 105.53}, "sites": [["Hf", "2a", 0, 0, 0], ["Sn", "4i", 0.3624, 0, 0.6987], ["F", "4i", 0.1253, 0, 0.7538], ["F", "4i", 0.3922, 0, 0.0929], ["F", "8j", 0.126, 0.1922, 0.2092]], "relaxed_in": "r²SCAN+rVV10", "starting_structure": "a calculated one from the Alexandria database"}}, "ground_state": {"method": "r²SCAN+rVV10", "program": "dft", "energy_above_hull_meV_per_atom": 44, "magnetic_order": "none"}, "notes_on_the_results": {"notes": ["Where the edges lie is less sure than the gap, since other valleys may come close.", "In HSE06, by the DFT code, at the same positions and without spin–orbit coupling, the layer's gap is 5.88 eV, indirect by 0.26 eV. The crystal's gap in HSE06 is 5.06 eV.", "In the DFT code's r²SCAN+rVV10, the layer's gap is 5.20 eV with spin–orbit coupling and 5.26 eV without."]}, "run_times": {"this_property": ["r²SCAN+rVV10 single point, 5 runs (11 atoms): from 7 s (96 k-points) to 12 s (15 k-points) on 4 vCPUs, summing to 51 s.", "r²SCAN+rVV10 single point (11 atoms, 96 k-points): 16 s on 16 vCPUs (Intel Xeon).", "r²SCAN+rVV10 relaxation in a fixed cell, 5 runs (11 atoms, 16 k-points, cell with vacuum): from 9 s (4 steps) to 37 s (7 steps) on 4 vCPUs, summing to 83 s.", "r²SCAN+rVV10 single point with band energies, 6 runs (11 atoms, 16 k-points, cell with vacuum): from 9 s (bands at 42 k-points) to 11 s (bands at 45 k-points) on 16 vCPUs (AMD EPYC), summing to 58 s.", "HSE06 single point with band energies, 2 runs (11 atoms): 12 s (32 k-points, bands at 1 k-point) and 31 s (12 k-points, bands at 4 k-points, cell with vacuum) on 16 vCPUs (AMD EPYC).", "r²SCAN+rVV10+SOC single point with band energies (11 atoms, 15 k-points, bands at 12 k-points): 13 s on 16 vCPUs (AMD EPYC).", "Together these used 44 vCPU-minutes."]}}